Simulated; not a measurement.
{"material": "amorphous Si₇₁Zn₂₉ oxide", "family": "silicate glasses and oxynitrides", "design": {"base": "Si", "second": "Zn", "second_percent": 29, "third": null, "third_percent": 0, "fourth": null, "fourth_percent": 0, "nitrogen": 0}, "nominal_atomic_percent": {"O": 63.1, "Si": 26.2, "Zn": 10.7}, "method": "One cell of this glass, which learned potentials quenched from the melt and DFT then relaxed. One cell's values scatter about the glass's. Springs kept the hot anions from pairing. So fast a quench leaves more disorder than a real glass has, and the composition may really crystallise or unmix. VASP then calculated the cells in r²SCAN+rVV10 at one k-point, without spin. A cell counts as relaxed if no force is over 0.15 eV/Å. A learned potential proposes how the ions follow a strain or a field, and directions in which it slides are pinned. That can leave one cell's modulus a fifth too high. The moduli are Voigt's averages, an upper bound. Neighbours are counted within 1.32 times the cation's usual distance to its three nearest anions, and their means are over the cations. The mean bond length averages each kind of bond's median. The formation energy is from the elements' crystals and molecules, whose runs had their own cutoff and k-meshes, with no correction. The electrons' responses are plain r²SCAN's. The spectrum is of independent electrons on a finer mesh, with the empty bands raised by HSE06's shift. Tauc's line is fitted where α is 30,000 to 200,000 per cm, and no gap is given where it ends well below the cells' lowest transitions. The index is at 633 nm, from ε∞ in a finite field, with that spectrum's dispersion.", "check_against_measurements": {"summary": "Against measurements on dense films and bulk glasses of oxides and oxynitrides, this method's mean error, and its root-mean-square error in a change, were: density 1% low and 5% (45 cases); Young's modulus 18% low and 21% (29 cases); index 1% high and 3% (34 cases); dielectric constant κ 3% low and 37% (76 cases); Tauc gap 13% low and 23% (31 cases, and 1 with no value). Over amorphous materials of all sorts, they were 1% high and 2% for 50 bond lengths, and 1% high and 13% for 53 coordination numbers. No formation energy or thermal conductivity was compared.", "properties": {"density": {"bar": "met", "least_change_taken_as_resolved": "12%"}, "Young's modulus": {"bar": "missed, with an error in a change of 21% (23% among films), against a bar of 11% and 64% for predicting no change", "least_change_taken_as_resolved": "26%"}, "refractive index": {"bar": "missed, with an error in a change of 4.1% among films, against a bar of 3.5% and 19% for predicting no change", "least_change_taken_as_resolved": "7%"}, "dielectric constant κ": {"bar": "missed, with an error in a change of 37% (45% among films), against a bar of 15% and 90% for predicting no change", "least_change_taken_as_resolved": "57%"}, "Tauc gap": {"bar": "missed, with an error in a change of 23%, against a bar of 9% and 39% for predicting no change", "least_change_taken_as_resolved": "26%"}, "mean bond length": {"bar": "missed, with an error in a change of 2.7% among films, against a bar of 2% and 22% for predicting no change", "least_change_taken_as_resolved": "4%"}, "mean coordination number": {"bar": "missed, with an error in a change of 13% (15% among films), against a bar of 10% and 69% for predicting no change", "least_change_taken_as_resolved": "17%"}}}, "atoms_in_the_cell": {"O": 62, "Si": 26, "Zn": 10}, "density_g_per_cm3": 2.785, "youngs_modulus_gpa": 57.735, "mean_coordination": 3.972, "mean_bond_length_angstrom": 1.718, "formation_energy_ev_per_atom": -2.65, "bulk_modulus_gpa": 42.062, "shear_modulus_gpa": 22.709, "failures": [], "structure_from_the_learned_potential": {"cubic_cell_side_angstrom": 11.337, "positions_angstrom": {"O": [[10.107, 2.392, 6.776], [3.669, 11.032, 8.663], [5.808, 1.074, 8.237], [1.687, 1.114, 0.517], [10.084, 6.981, 7.534], [9.705, 10.337, 4.865], [3.865, 7.336, 11.286], [0.159, 5.825, 5.533], [7.741, 7.808, 8.584], [0.048, 8.487, 5.92], [7.442, 8.126, 2.854], [8.682, 11.213, 2.535], [6.119, 3.574, 5.258], [8.356, 3.147, 8.557], [9.369, 7.068, 10.121], [3.18, 5.893, 9.143], [11.084, 3.404, 4.488], [1.419, 6.956, 7.53], [1.456, 9.826, 7.974], [7.451, 5.337, 9.719], [2.117, 10.113, 10.566], [1.556, 3.442, 10.761], [11.022, 11.142, 10.484], [6.963, 7.495, 0.036], [0.098, 8.951, 3.509], [1.63, 3.731, 6.226], [10.406, 8.514, 1.179], [9.323, 0.639, 8.623], [7.219, 5.107, 7.077], [2.04, 2.488, 8.402], [4.007, 2.247, 11.039], [4.273, 8.098, 2.353], [8.712, 3.96, 5.241], [5.642, 9.872, 7.302], [1.225, 0.982, 6.33], [1.905, 4.737, 3.824], [2.527, 3.148, 1.778], [4.442, 4.019, 3.33], [0.825, 10.449, 1.512], [3.588, 2.029, 6.214], [10.858, 2.602, 9.29], [5.568, 7.011, 9.163], [2.372, 1.327, 3.916], [9.928, 9.369, 8.759], [7.228, 5.969, 4.539], [0.736, 4.824, 8.745], [6.826, 1.114, 11.263], [3.774, 10.824, 5.326], [7.176, 11.259, 4.751], [6.612, 8.302, 5.427], [5.947, 10.345, 9.848], [4.982, 1.519, 4.11], [6.777, 2.757, 2.7], [9.289, 1.514, 4.42], [1.695, 7.945, 1.58], [5.763, 3.603, 8.648], [8.509, 10.471, 10.644], [6.701, 10.085, 1.074], [9.204, 7.76, 4.677], [1.107, 7.039, 10.209], [3.087, 5.72, 1.777], [3.515, 8.491, 8.991]], "Si": [[5.283, 10.909, 8.47], [3.008, 4.409, 2.69], [9.641, 2.203, 8.304], [7.333, 4.696, 5.507], [9.794, 2.778, 5.236], [0.959, 3.333, 9.278], [5.616, 2.974, 3.744], [10.365, 8.887, 4.736], [2.626, 9.826, 9.029], [0.103, 7.03, 6.625], [3.235, 7.306, 1.458], [1.054, 11.036, 11.29], [7.593, 7.562, 4.35], [0.439, 8.867, 1.964], [2.005, 2.266, 6.793], [2.595, 2.553, 0.272], [1.584, 6.19, 8.955], [3.636, 1.021, 4.83], [6.944, 10.84, 11.018], [8.643, 0.043, 4.178], [9.392, 7.829, 8.719], [7.102, 6.917, 9.931], [0.862, 4.455, 5.01], [7.213, 4.305, 8.517], [9.706, 10.745, 9.591], [4.036, 7.151, 9.707]], "Zn": [[5.279, 2.55, 7.091], [10.9, 7.323, 11.111], [5.948, 8.24, 1.498], [8.506, 9.369, 1.716], [1.603, 0.649, 2.485], [7.322, 1.174, 1.865], [5.787, 10.178, 5.364], [6.313, 8.08, 7.325], [5.585, 2.129, 10.028], [2.101, 10.636, 6.449]]}}, "structure_relaxed_by_dft": {"cubic_cell_side_angstrom": 11.231, "positions_angstrom": {"O": [[10.086, 2.391, 6.78], [3.646, 10.968, 8.586], [5.805, 1.102, 8.119], [1.685, 1.132, 0.547], [10.102, 6.909, 7.48], [9.64, 10.263, 4.946], [3.88, 7.304, 11.216], [0.171, 5.727, 5.461], [7.709, 7.817, 8.387], [0.142, 8.408, 5.839], [7.416, 8.066, 2.797], [8.826, 11.062, 2.495], [6.11, 3.487, 5.278], [8.14, 3.153, 8.368], [9.184, 7.075, 9.984], [3.235, 5.825, 9.1], [10.957, 3.303, 4.41], [1.553, 6.859, 7.389], [1.397, 9.722, 7.971], [7.395, 5.339, 9.662], [2.153, 10.011, 10.513], [1.517, 3.439, 10.657], [10.957, 11.094, 10.374], [6.994, 7.658, 0.027], [0.004, 8.846, 3.448], [1.583, 3.581, 6.172], [10.314, 8.411, 1.089], [9.174, 0.677, 8.575], [7.07, 5.204, 7.01], [1.74, 2.247, 8.351], [3.965, 2.207, 10.856], [4.23, 8.241, 2.345], [8.675, 3.979, 5.32], [5.58, 9.81, 7.167], [1.128, 0.825, 6.129], [1.909, 4.674, 3.8], [2.573, 3.199, 1.724], [4.439, 3.899, 3.398], [0.817, 10.348, 1.515], [3.472, 1.862, 6.278], [10.558, 2.738, 9.346], [5.61, 7.022, 9.106], [2.392, 1.421, 3.842], [9.904, 9.337, 8.631], [7.16, 5.868, 4.407], [0.792, 4.753, 8.576], [6.862, 1.194, 11.053], [3.582, 10.581, 5.203], [7.061, 10.926, 4.436], [6.417, 8.137, 5.33], [5.931, 10.252, 9.723], [4.959, 1.41, 4.282], [6.712, 2.56, 2.719], [9.032, 1.493, 4.507], [1.677, 7.831, 1.589], [5.601, 3.671, 8.563], [8.473, 10.33, 10.577], [6.631, 10.215, 1.124], [9.068, 7.697, 4.742], [1.074, 6.96, 10.044], [3.253, 5.745, 1.904], [3.514, 8.417, 8.892]], "Si": [[5.253, 10.839, 8.35], [3.06, 4.378, 2.712], [9.463, 2.245, 8.263], [7.263, 4.68, 5.479], [9.686, 2.736, 5.242], [0.839, 3.287, 9.214], [5.591, 2.827, 3.791], [10.249, 8.802, 4.734], [2.624, 9.754, 8.956], [0.202, 6.935, 6.536], [3.259, 7.311, 1.497], [1.081, 10.953, 11.197], [7.482, 7.479, 4.291], [0.42, 8.767, 1.925], [1.857, 2.087, 6.739], [2.586, 2.556, 0.249], [1.65, 6.104, 8.832], [3.527, 0.933, 4.851], [6.915, 10.812, 10.868], [8.582, 11.213, 4.118], [9.339, 7.825, 8.553], [7.219, 6.968, 9.85], [0.855, 4.336, 4.953], [7.054, 4.365, 8.435], [9.642, 10.679, 9.505], [4.076, 7.11, 9.639]], "Zn": [[5.194, 2.555, 6.998], [10.77, 7.159, 10.97], [5.906, 8.307, 1.483], [8.488, 9.272, 1.621], [1.553, 0.641, 2.508], [7.186, 0.947, 1.894], [5.622, 10.014, 5.208], [6.152, 7.97, 7.248], [5.577, 2.161, 9.904], [1.878, 10.31, 6.29]]}}, "run_times": ["melt and quench on the learned potential PET-MAD-S 1.6 (with VASP's single points, to correct its pressure), 6 runs (98 to 100 atoms): 5,827 to 8,968 s each on 4 vCPUs (AMD EPYC).", "r²SCAN+rVV10 relaxation in VASP, 6 runs (98 to 100 atoms): 526 to 1,661 s each on 16 vCPUs (AMD EPYC, Intel Xeon).", "r²SCAN response to a field in VASP, 4 runs (98 to 100 atoms): 959 to 1,743 s each on 16 vCPUs (AMD EPYC, Intel Xeon).", "r²SCAN+rVV10 force constants in VASP, 4 runs (98 to 100 atoms): 1,171 to 1,593 s each on 16 vCPUs (AMD EPYC, Intel Xeon).", "r²SCAN+rVV10 elastic constants in VASP, 6 runs (98 to 100 atoms): 1,760 to 3,809 s each on 16 vCPUs (AMD EPYC, Intel Xeon).", "HSE06 levels in VASP, 4 runs (98 to 100 atoms): 145 to 299 s each on 16 vCPUs (AMD EPYC, Intel Xeon).", "r²SCAN optical spectrum in VASP, 4 runs (98 to 100 atoms): 578 to 855 s each on 16 vCPUs (AMD EPYC, Intel Xeon).", "r²SCAN response to a field in VASP (again, by damped steps, as the Born charges had missed their sum rule) (100 atoms): 2,779 s on 16 vCPUs (AMD EPYC)."]}